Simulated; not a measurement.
{"formula": "BaRh2Si9", "space_group": "C2/c", "property": "Bader charges", "method": {"name": "r²SCAN, with Bader's analysis of the density", "program": "our DFT code", "known_error": "In our tests on over 100 crystals, our DFT code's and VASP's mean charges of an element differed by 0.01 e in the median, and by about 0.3 e at most, in perchlorates, where our DFT code's match a calculation with all the electrons."}, "notes": ["Sites are numbered by element in the order of the structure's list, and are given only where an element's atoms differ by 0.05 e or more.", "A Bader charge is not an oxidation state: in a salt it's usually smaller, and in an alloy it also counts how the atoms share the space.", "Our own script averages the atoms' charges, and gives any maximum of the density on a bond between two like atoms of a non-metal or metalloid to those atoms.", "The remaining notes are on the crystal's structure and ground state.", "In an intermetallic compound, boride, carbide or silicide of a transition metal, the gap in r²SCAN can be too wide as well as too narrow."], "values": {"mean_charges_e": {"Ba": 1.32, "Rh": -1.07, "Si": 0.09}, "charges_of_unlike_sites_e": {"Si1": -0.69, "Si2": 0.12, "Si3": 0.22, "Si4": 0.28, "Si5": 0.13}, "mean_basin_volumes_Å3": {"Ba": 24.4, "Rh": 19.1, "Si": 16.2}}, "structure": {"cell": {"a": 6.235, "b": 21.366, "c": 6.249, "beta": 90.36}, "sites": [["Ba", "4e", 0, 0.1869, 0.25], ["Rh", "4e", 0, 0.569, 0.25], ["Rh", "4e", 0, 0.9318, 0.25], ["Si", "4e", 0, 0.7504, 0.25], ["Si", "8f", 0.0006, 0.3402, 0.5248], ["Si", "8f", 0.1264, 0.0435, 0.1113], ["Si", "8f", 0.128, 0.4555, 0.3889], ["Si", "8f", 0.2267, 0.159, 0.7528]], "relaxed_in": "r²SCAN", "starting_structure": "a calculated one from the Materials Project"}, "ground_state": {"method": "r²SCAN", "program": "our DFT code", "energy_above_hull_meV_per_atom": 11, "magnetic_order": "none"}, "run_times": {"this_property": ["Our DFT code, r²SCAN single point with Bader charges (24 atoms, 96 k-points): 27 s on 16 vCPUs (AMD EPYC)."]}}